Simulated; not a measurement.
{"formula": "Zr2InGa2", "space_group": "P4/mbm", "property": "relaxed structure and formation energy", "method": {"name": "r²SCAN", "program": "dft", "known_error": "On alloys and other crystals with few anions or none in our tests, it missed measured formation enthalpies by 0.05 eV per atom and volumes by 1.5% on average. Its competing phases and elements may have used any of our builds. Put on one zero, their energies agreed within 0.13 meV per atom in nine of ten, but about one magnetic run in fifty ended in another state."}, "notes": ["A learned potential took the relaxation's first steps, and DFT finished it. No distortion of lower symmetry was looked for, except any that an order of spins or orbitals brings, so the crystal may be unstable against one.", "The hull is built from a list of measured and predicted phases of these elements, in the same method. Most of those were relaxed by a learned potential and then loosely by DFT, which in a few left the potential's cell as it was.", "In our tests the cohesive energies of 22 transition metals missed by 0.4 eV per atom on average, and a compound carries its elements' errors in proportion.", "The states at the Fermi level are averaged over about 0.1 eV.", "The formation energy is relative to ω-Zr (lower in r²SCAN than its usual form), tetragonal In and α-Ga.", "Our list of phases has no other structure of this formula, so none was compared."], "values": {"formation_energy_eV_per_atom": -0.578, "energy_above_hull_meV_per_atom": 30, "cohesive_energy_eV_per_atom": 4.47, "band_gap_eV": 0.0, "states_at_fermi_level_per_eV_per_atom": 0.33, "unenhanced_sommerfeld_coefficient_mJ_per_K2_per_mol_of_atoms": 0.77, "density_g_per_cm3": 7.5, "volume_Å3_per_atom": 19.35, "magnetic_order": "none", "dimensions_of_bonding": 3, "is_polar": false, "nearest_neighbours_Å": {"Ga–Ga": 2.43, "In–Ga": 2.76, "Zr–Ga": 2.8}, "neighbours": {"Zr": "6 Ga (2 at 2.80 and 4 at 2.92 Å), 4 In at 3.25 Å and 5 Zr (1 at 3.48 and 4 at 3.62 Å)", "In": "4 Ga at 2.76 Å and 8 Zr at 3.25 Å [distorted cuboctahedron]", "Ga": "1 Ga at 2.43 Å, 2 In at 2.76 Å and 6 Zr (2 at 2.80 and 4 at 2.92 Å)"}, "shortest_distances_of_other_pairs_Å": {"In–In": 4.0}, "lowest_mixture_of_other_formulas": [{"formula": "Zr2Ga3", "space_group": "Fdd2", "share_of_atoms": 0.4, "formation_energy_eV_per_atom": -0.686, "structure_is_from": "the Materials Project"}, {"formula": "ZrGa", "space_group": "I4_1/amd", "share_of_atoms": 0.32, "formation_energy_eV_per_atom": -0.724, "structure_is_from": "the Materials Project"}, {"formula": "Zr2In5", "space_group": "P4/mbm", "share_of_atoms": 0.28, "formation_energy_eV_per_atom": -0.363, "structure_is_by_analogy": true}], "energy_above_that_mixture_meV_per_atom": 30}, "structure": {"cell": {"a": 6.957, "c": 3.998}, "sites": [["Zr", "4g", 0.177, 0.677, 0], ["In", "2b", 0, 0, 0.5], ["Ga", "4h", 0.3766, 0.8766, 0.5]], "relaxed_in": "r²SCAN", "before_relaxation": {"source": "a calculated one from the Alexandria database", "space_group": "P4/mbm", "cell": {"a": 7.017, "c": 3.999}, "sites": [["Zr", "4g", 0.1762, 0.6762, 0], ["In", "2b", 0, 0, 0.5], ["Ga", "4h", 0.3762, 0.8762, 0.5]]}}, "notes_on_the_results": {"notes": ["No lower state came from starting with parallel spins."]}, "run_times": {"relaxation_and_ground_state": ["The learned potential PET-MAD, first guess at the structure, which DFT may not use (10 atoms): 11 s on 4 vCPUs (AMD EPYC).", "r²SCAN single point, 5 runs (10 atoms): from 7 s (160 k-points, light settings) to 16 s (448 k-points) on 4 vCPUs (AMD EPYC), summing to 63 s.", "r²SCAN relaxation (10 atoms, 192 k-points, 5 steps): 20 s on 4 vCPUs (AMD EPYC).", "r²SCAN single point with band energies (10 atoms, 216 k-points, bands at 138 k-points): 10 s on 16 vCPUs (AMD EPYC).", "Together these used 8.9 vCPU-minutes."]}}